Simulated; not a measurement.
{"formula": "Rb2AuF5", "space_group": "P4/mmm", "property": "relaxed structure and formation energy", "method": {"name": "r²SCAN", "program": "our DFT code", "known_error": "On oxides and halides in our tests, it missed measured formation enthalpies by 0.07 eV per atom and volumes by 1% on average. Its competing phases and elements may have used any of our builds. Put on one zero, their energies agreed within 0.13 meV per atom in nine of ten, but about one magnetic run in fifty ended in another state."}, "notes": ["The values with spin–orbit coupling rest on a further run, with no atom moved. All the others leave it out. In our tests on six compounds, our DFT code and VASP differed by 0.01 eV per atom on average in the coupling's effect on the formation energy.", "The hull is built from a list of measured and predicted phases of these elements, in the same method. Most of those were relaxed by a learned potential and then loosely by DFT, which in a few left the potential's cell as it was.", "In our tests the cohesive energies of 22 transition metals missed by 0.4 eV per atom on average, and a compound carries its elements' errors in proportion.", "A label such as F1 counts that element's sites, in the structure's order.", "The formation energy is relative to bcc Rb, fcc Au and F₂ molecules.", "Our list of phases has no other structure of this formula, so none was compared."], "caution": "Some of these results are doubtful; see the notes after them.", "structure": {"cell": {"a": 5.779, "c": 4.911}, "sites": [["Rb", "2e", 0, 0.5, 0.5], ["Au", "1a", 0, 0, 0], ["F", "1b", 0, 0, 0.5], ["F", "4j", 0.2394, 0.2394, 0]], "relaxed_in": "r²SCAN", "before_relaxation": {"source": "a guess, made by putting other elements into a known structure and scaling its cell", "space_group": "P4/mmm", "cell": {"a": 6.319, "c": 4.327}, "sites": [["Rb", "2e", 0, 0.5, 0.5], ["Au", "1a", 0, 0, 0], ["F", "1b", 0, 0, 0.5], ["F", "4j", 0.2333, 0.2333, 0]]}}, "values": {"formation_energy_eV_per_atom": -2.097, "energy_above_hull_meV_per_atom": 86, "cohesive_energy_eV_per_atom": 3.26, "band_gap_eV": 0.65, "gap_is_direct": true, "least_direct_gap_eV": 0.65, "density_g_per_cm3": 4.69, "volume_Å3_per_atom": 20.5, "magnetic_order": "none", "formation_energy_with_spin_orbit_eV_per_atom": -2.111, "band_gap_with_spin_orbit_eV": 0.67, "least_direct_gap_with_spin_orbit_eV": 0.67, "dimensions_of_bonding": 3, "is_polar": false, "nearest_neighbours_Å": {"Au–F": 1.96, "Rb–F": 2.89}, "neighbours": {"Rb": "10 F (2 at 2.89 and 8 at 3.20 Å)", "Au": "6 F (4 at 1.96 and 2 at 2.46 Å) [AuF₄ square]", "F1": "2 Au at 2.46 Å (180° apart) and 4 Rb at 2.89 Å", "F2": "1 Au at 1.96 Å and 4 Rb at 3.20 Å"}, "shortest_distances_of_other_pairs_Å": {"Rb–Au": 3.79}, "lowest_mixture_of_other_formulas": [{"formula": "RbAuF4", "space_group": "I4/mcm", "share_of_atoms": 0.75, "formation_energy_eV_per_atom": -1.954, "structure_is_from": "the Materials Project"}, {"formula": "RbF", "space_group": "Fm-3m", "share_of_atoms": 0.25, "formation_energy_eV_per_atom": -2.87, "structure_is_from": "the Materials Project"}], "energy_above_that_mixture_meV_per_atom": 86}, "notes_on_the_results": {"notes": ["DFT reaches this structure both by itself and after a learned potential has taken the relaxation's first steps. No distortion of lower symmetry was looked for, except any that an order of spins or orbitals brings, so the crystal may be unstable against one.", "With a gap as narrow as this crystal's, r²SCAN can put the wrong valley lowest, as it does in Ge.", "The crystal's relaxation moved far from the starting structure.", "Through its 6 F, Au shares corners with 2 Au (Au–F–Au 180°). That count leaves out Rb.", "No moments survive from a start with parallel spins.", "The band gap is direct, at A.", "In our tests on compounds of Rh, Ir, Pd, Pt or Au with oxygen or a halogen, so narrow a gap in r²SCAN was typically 45 to 65% narrower than HSE06's, which may itself be too wide."]}, "run_times": {"relaxation_and_ground_state": ["The learned potential PET-MAD, first guess at the structure, which DFT may not use (8 atoms): 12 s on 4 vCPUs (AMD EPYC).", "Our DFT code, r²SCAN single point, 6 runs (8 atoms): from 4 s (72 k-points) to 13 s (256 k-points) on 4 vCPUs, summing to 56 s.", "Our DFT code, r²SCAN relaxation, 3 runs (8 atoms): from 10 s (108 k-points, 2 steps) to 21 s (90 k-points, spin-polarised, 5 steps) on 4 vCPUs (Intel Xeon), summing to 47 s.", "Our DFT code, r²SCAN relaxation, 2 runs (8 atoms, 216 k-points, spin-polarised, 11 steps): 18 to 33 s each on 16 vCPUs (Intel Xeon).", "Our DFT code, r²SCAN single point with band energies, 2 runs (8 atoms, 128 k-points): 5 s (bands at 3 k-points) and 11 s (bands at 98 k-points) on 4 vCPUs (AMD EPYC).", "Our DFT code, r²SCAN+SOC single point with band energies (8 atoms, 72 k-points, bands at 10 k-points): 9 s on 4 vCPUs (AMD EPYC).", "Together these used 23 vCPU-minutes."]}}